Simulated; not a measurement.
{"formula": "TiTaGaC", "space_group": "P-6m2", "property": "electric field gradients and quadrupole couplings", "method": {"name": "r²SCAN", "program": "dft", "known_error": "In our tests on 74 crystals, 83 quadrupole couplings of various elements lay typically 10% from the measured ones, and within 25% four times in five, though small ones can be far off."}, "notes": ["The gradients are for atoms at rest. Vzz is the tensor's principal value of largest size. A coupling is the size of eQVzz/h, for the isotope's tabulated quadrupole moment Q (Stone, IAEA, INDC(NDS)-0833, 2021). A site's number counts its element's sites in the structure's order.", "Spin–orbit coupling is left out, which can move the gradients at and beside Ta. In our tests it moved some heavy elements' by next to nothing, and Bi's in Bi₂Se₃ by over half."], "caution": "Some of these results are doubtful; see the notes after them.", "values": {"sites": {"Ti": {"Vzz_1e21_V_per_m2": 1.54, "asymmetry": 0.0, "isotope": "49Ti", "quadrupole_coupling_size_MHz": 9.19, "highest_NQR_line_MHz": 1.97}, "Ta": {"Vzz_1e21_V_per_m2": 9.9, "asymmetry": 0.0, "isotope": "181Ta", "quadrupole_coupling_size_MHz": 759, "highest_NQR_line_MHz": 163}, "Ga1": {"Vzz_1e21_V_per_m2": -13.3, "asymmetry": 0.0, "Vzz_axis": "along c", "isotope": "69Ga", "quadrupole_coupling_size_MHz": 55.2, "highest_NQR_line_MHz": 27.6}, "Ga2": {"Vzz_1e21_V_per_m2": -14.8, "asymmetry": 0.0, "Vzz_axis": "along c", "isotope": "69Ga", "quadrupole_coupling_size_MHz": 61.2, "highest_NQR_line_MHz": 30.6}, "C": {"Vzz_1e21_V_per_m2": 0.19, "asymmetry": 0.0}}}, "structure": {"cell": {"a": 3.074, "c": 13.503}, "sites": [["Ti", "2g", 0, 0, 0.3396], ["Ta", "2h", "1/3", "2/3", 0.1618], ["Ga", "1a", 0, 0, 0], ["Ga", "1d", "1/3", "2/3", 0.5], ["C", "2i", "2/3", "1/3", 0.2559]], "relaxed_in": "r²SCAN", "starting_structure": "a calculated one from the Open Quantum Materials Database"}, "ground_state": {"method": "r²SCAN", "program": "dft", "energy_above_hull_meV_per_atom": 0, "magnetic_order": "none"}, "notes_on_the_results": {"notes": ["By Löwdin's projections, Ga1's p orbital along the axis of Vzz holds 1.01 electrons, and the two across it 0.66 each on average; Ga2's p orbital along the axis of Vzz holds 1.06 electrons, and the two across it 0.66 each on average. These counts move charge from anions to cations, so they compare only between sites with like neighbours, and to about 0.03 electron. In our tests such counts followed large changes of a gradient, but not always those of about 10%.", "At Ti, Ta and C, a coarser mesh of k-points may change the gradient by up to a quarter, or by 0.04 × 10²¹ V/m² where it is small."]}, "run_times": {"this_property": ["r²SCAN single point with electric field gradients (8 atoms, 4,374 k-points): 10 s on 16 vCPUs (AMD EPYC).", "r²SCAN single point with electric field gradients (8 atoms, 2,205 k-points): 29 s on 4 vCPUs (AMD EPYC).", "r²SCAN single point (8 atoms, 1,024 k-points): 23 s on 4 vCPUs (AMD EPYC).", "Together these used 6.1 vCPU-minutes."]}}